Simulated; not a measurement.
{"formula": "Ca5LaPd6", "space_group": "Cmmm", "property": "plasma frequency and Fermi velocity", "method": {"name": "r²SCAN", "program": "The DFT code and BoltzTraP2 26.3.1", "known_error": "In our tests on 28 metals, its plasma frequencies missed the measured ones by 13% in the median and were mostly too high, most of all in the magnets Fe and FeSn, at 1.7 and 2.6 times the measured."}, "notes": ["BoltzTraP2 interpolated the bands from 372 irreducible k-points. The sums over the Fermi surface are at 300 K, without spin–orbit coupling. The plasma frequency is Drude's, unscreened. All electrons are taken to have one mean free path λ, which isn't calculated. Correlations that make electrons heavier are left out."], "values": {"plasma_frequency_eV": 3.7, "rms_fermi_velocity_1e5_m_per_s": 7.02, "resistivity_times_mean_free_path_1e-16_ohm_m2": 27.2, "lowest_plasma_frequency_eV": 3.61, "highest_plasma_frequency_eV": 3.74, "resistivity_times_mean_free_path_along_best_axis_1e-16_ohm_m2": 26.8, "resistivity_times_mean_free_path_along_worst_axis_1e-16_ohm_m2": 27.6}, "structure": {"cell": {"a": 5.005, "b": 14.957, "c": 7.103}, "sites": [["Ca", "2a", 0, 0, 0], ["Ca", "4i", 0, 0.3331, 0], ["Ca", "4j", 0, 0.3285, 0.5], ["La", "2d", 0, 0, 0.5], ["Pd", "4l", 0, 0.5, 0.2559], ["Pd", "8n", 0, 0.1636, 0.2486]], "relaxed_in": "r²SCAN", "starting_structure": "a calculated one from the Alexandria database"}, "ground_state": {"method": "r²SCAN", "program": "dft", "energy_above_hull_meV_per_atom": 12, "magnetic_order": "none"}, "notes_on_the_results": {"notes": ["The plasma frequency is 3.74 eV along b, 3.73 along a and 3.61 along c, with a root mean square of 3.70. On their own k-mesh, these sums have 0.23 states per eV and atom at the Fermi level.", "The resistivity times λ is 26.8 × 10⁻¹⁶ Ω m² along b, 27.3 along c and 27.6 along a, with a harmonic mean of 27.2."]}, "run_times": {"this_property": ["r²SCAN single point with band energies, 5 runs (12 atoms, 162 k-points): from 13 s (bands at 70 k-points) to 34 s (bands at 320 k-points) on 16 vCPUs (AMD EPYC), summing to 2.0 min.", "BoltzTraP2, band interpolation and Boltzmann transport, 3 runs (12 atoms, 6 bands): from 4 s (168 irreducible k-points) to 5 s (372 irreducible k-points) on 4 vCPUs (AMD EPYC), summing to 14 s.", "Together these used 33 vCPU-minutes."]}}